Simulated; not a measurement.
{"formula": "ScAl7N8", "space_group": "Cm", "property": "surface energy and band edges", "of": {"face": "(2 0 -1)", "terminations": ["ScAl3, with 4 N at 0.60 Å beneath it as cut", "4 N, with 4 Al at 0.57 Å beneath it as cut"]}, "method": {"name": "r²SCAN on a slab", "program": "dft"}, "notes": ["The cut breaks 8.7 Al–N (1.91 to 1.95 Å) and 2.9 Sc–N (2.07 Å) bonds per nm², for the two new faces together.", "The slab's two sides differ, so its energy and stress are their means, and any pair of numbers is in the order of the terminations.", "The slab is bare and stoichiometric. A learned potential (PET-OMat) chose its cut.", "The remaining notes are on the crystal's structure and ground state.", "The gap in r²SCAN is typically 20 to 30% too narrow, by our tests."], "caution": "Some of these results are doubtful; see the notes after them.", "structure": {"cell": {"a": 10.037, "b": 6.321, "c": 7.426, "beta": 132.42}, "sites": [["Sc", "2a", 0, 0, 0], ["Al", "2a", 0.0914, 0, 0.6677], ["Al", "2a", 0.5068, 0, 0.0055], ["Al", "2a", 0.5827, 0, 0.6645], ["Al", "4b", 0.2544, 0.253, 0.5017], ["Al", "4b", 0.3413, 0.2476, 0.1728], ["N", "2a", 0.2063, 0, 1.0004], ["N", "2a", 0.2828, 0, 0.6683], ["N", "2a", 0.7004, 0, 0.0034], ["N", "2a", 0.762, 0, 0.6476], ["N", "4b", 0.0329, 0.2643, 0.1804], ["N", "4b", 0.4455, 0.2523, 0.5033]], "relaxed_in": "r²SCAN", "starting_structure": "an ordered model of a disordered alloy, made by putting other elements into a structure from the Materials Project or the Crystallography Open Database and relaxing it with the learned potential PET-OMat", "slab": {"atoms": 64, "thickness_A": 20.1, "surface_cell": {"a": 6.32, "b": 6.33, "gamma": 120.0}}}, "values": {"mean_surface_energy_J_per_m2": null, "ionisation_energy_eV": null, "electron_affinity_eV": null}, "ground_state": {"method": "r²SCAN", "program": "dft", "energy_above_hull_meV_per_atom": 84, "magnetic_order": "none"}, "notes_on_the_results": {"notes": ["As cut, the slab has an electric field inside, from a polar cut or from charge that passes between its sides, and it wasn't relaxed. Another termination of this face needn't have one. Such a field tilts a slab's levels, and makes its energy depend on its thickness. So its figures are unreliable, and none is given as a value."], "on_the_method": {"known_error": "None applies, since it gives no value."}}, "run_times": {"this_property": ["The learned potential PET-OMat, first guess at the structure, which DFT may not use (16 atoms): 8 s on 4 vCPUs (Intel Xeon).", "The learned potential PET-OMat, screening and relaxations of candidate slabs, 4 runs (at most 128 atoms): from 62 s (1 face) to 7.9 min (14 faces) on 16 vCPUs (Intel Xeon), summing to 13 min.", "r²SCAN single point, 16 runs: from 10 s (48 atoms, 16 k-points, cell with vacuum) to 3.8 min (80 atoms, 90 k-points, cell with vacuum) on 16 vCPUs (AMD EPYC), summing to 16 min.", "r²SCAN single point, 7 runs: from 11 s (16 atoms, 80 k-points) to 55 s (64 atoms, 8 k-points, cell with vacuum) on 4 vCPUs, summing to 2.6 min.", "r²SCAN relaxation in a fixed cell (32 atoms, 9 k-points, cell with vacuum, 5 steps): 40 s on 4 vCPUs (Intel Xeon Platinum 8259CL).", "r²SCAN relaxation in a fixed cell, 6 runs (cell with vacuum): from 17 s (48 atoms, 9 k-points, 5 steps) to 2.4 min (80 atoms, 42 k-points, 5 steps) on 16 vCPUs (AMD EPYC), summing to 4.9 min.", "r²SCAN single point with band energies, 2 runs (cell with vacuum): 34 s (48 atoms, 16 k-points, bands at 24 k-points) and 59 s (96 atoms, 8 k-points, bands at 17 k-points) on 16 vCPUs (AMD EPYC).", "r²SCAN single point with band energies, 2 runs (16 atoms, bands at 1 k-point): 6 s (32 k-points) and 7 s (45 k-points) on 4 vCPUs (AMD EPYC).", "HSE06 single point with band energies (16 atoms, 32 k-points, bands at 3 k-points): 11 s on 16 vCPUs (AMD EPYC).", "HSE06 single point, 3 runs (cell with vacuum): from 1.9 min (32 atoms, 9 k-points) to 20 min (48 atoms, 16 k-points) on 16 vCPUs (AMD EPYC), summing to 30 min.", "Together these used 18 vCPU-hours.", "These runs were for 5 cuts of its faces together."]}}